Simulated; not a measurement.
{"formula": "CsRb2SrBr5", "space_group": "Immm", "property": "spin–orbit splittings at the band edges", "method": {"name": "r²SCAN with spin–orbit coupling", "program": "dft", "known_error": "In our tests on 11 semiconductors with no atom heavier than tellurium, r²SCAN's split-off energies were typically 5% under the measured ones (in Carrier and Wei, arXiv:cond-mat/0403409), while its gaps are usually too narrow, and its spin splittings have had only one test against measurement (Sakano et al., arXiv:1205.3005)."}, "notes": ["The bands, and so the gap, were made self-consistent with spin–orbit coupling, with no atom moved.", "The crystal has an inversion, which with time reversal keeps every level twofold, so no band's spins are split.", "The remaining notes are on the crystal's structure and ground state.", "The gap of a halide in r²SCAN+rVV10 is typically 25 to 35% too narrow, by our tests."], "structure": {"cell": {"a": 5.723, "b": 8.068, "c": 16.555}, "sites": [["Cs", "2a", 0, 0, 0], ["Rb", "4j", 0.5, 0, 0.295], ["Sr", "2c", 0.5, 0.5, 0], ["Br", "2d", 0.5, 0, 0.5], ["Br", "8l", 0, 0.2531, 0.3673]], "relaxed_in": "r²SCAN+rVV10", "starting_structure": "a calculated one from the Alexandria database"}, "values": {"r²SCAN_gap_without_the_coupling_eV": 4.5, "r²SCAN_gap_with_the_coupling_eV": 4.44, "valence_top_at": "Γ", "conduction_bottom_at": "Γ", "valence_spin_splitting_meV": 0, "valence_spin_splitting_coefficient_α_eV_Å": 0, "conduction_spin_splitting_meV": 0, "conduction_spin_splitting_coefficient_α_eV_Å": 0}, "ground_state": {"method": "r²SCAN+rVV10", "program": "dft", "energy_above_hull_meV_per_atom": 60, "magnetic_order": "none"}, "notes_on_the_results": {"notes": ["Without the coupling, neither edge is a threefold level that lies clear of the other bands, so no split-off energy is given."]}, "run_times": {"this_property": ["r²SCAN single point, 2 runs (9 atoms): 8 s (120 k-points) and 10 s (24 k-points) on 4 vCPUs.", "r²SCAN single point with band energies, 2 runs (9 atoms, 24 k-points): 6 s (bands at 17 k-points) and 29 s (bands at 58 k-points) on 4 vCPUs.", "r²SCAN+SOC single point with band energies (9 atoms, 24 k-points, with a search for the band edges over many further k-points): 19 s on 16 vCPUs (Intel Xeon).", "Together these used 8.6 vCPU-minutes."]}}